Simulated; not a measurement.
{"formula": "Tl2Ni2TeO6", "space_group": "C2/m", "property": "refractive index and optical absorption", "method": {"name": "r²SCAN+U by independent particles, moved to HSE06's gap, without excitons, local fields, phonons or spin–orbit coupling", "program": "dft", "known_error": "We have no test on magnets, and in our tests on 54 other crystals with direct gaps over 1.2 eV, it missed the refractive index measured below the gap by 3% on average."}, "notes": ["In a magnet one shift for all transitions is crude, and those within an ion's own shell, which colour many such crystals, are missing. If p, d or f levels of Tl and Te form a band edge, spin–orbit coupling mixes them, which can brighten a weak or forbidden transition, though not one that parity forbids, and can shrink the spread between polarisations.", "The onsets share the error of HSE06's gap. In our tests on 44 magnetic insulators of 3d metals, HSE06 missed the measured gap, mostly an edge of absorption, by 0.7 eV on average, and was usually too wide.", "The remaining notes are on the crystal's structure and ground state.", "In our tests on oxides of divalent Mn or Ni, the gap in r²SCAN with a U was mostly too narrow, by up to 1.8 eV.", "With spin–orbit coupling a gap in r²SCAN+U is usually too narrow, so it needn't be nearer the real one than the gap without.", "r²SCAN+U can choose the wrong magnetic order, or give one to a crystal that really has none."], "caution": "Some of these results are doubtful; see the notes after them.", "structure": {"cell": {"a": 5.32, "b": 9.175, "c": 6.824, "beta": 107.45}, "sites": [["Tl", "4g", 0, 0.1712, 0], ["Ni", "4h", 0, 0.3334, 0.5], ["Te", "2c", 0, 0, 0.5], ["O", "4i", 0.2493, 0, 0.3402], ["O", "8j", 0.2158, 0.1559, 0.6596]], "relaxed_in": "r²SCAN+U (U = 2.4 eV on Ni)", "starting_structure": "a calculated one from the Alexandria database"}, "values": {"refractive_index_at_long_wavelengths": 2.33, "electronic_permittivity": 5.43, "refractive_index_at_589_nm": 2.52, "refractive_index_at_589_nm_by_polarisation": {"perpendicular to the ab plane": 2.42, "along b": 2.5, "along a": 2.65}, "birefringence_at_long_wavelengths": 0.162, "birefringence_at_589_nm": 0.235, "abbe_number": null, "onset_of_direct_absorption_at_1_per_μm_eV": 2.45, "onset_above_band_gap_eV": 0.56, "onset_of_direct_absorption_at_10_per_μm_eV": 3.06, "direct_absorption_at_589_nm_per_μm": 0, "efficiency_of_an_ideal_solar_cell_0.5_μm_thick_by_direct_absorption_percent": 11.2}, "ground_state": {"method": "r²SCAN+U", "program": "dft", "energy_above_hull_meV_per_atom": 15, "magnetic_order": "antiferromagnetic"}, "notes_on_the_results": {"notes": ["Every transition is moved up by 0.54 eV, which makes the least direct gap 2.24 eV, as in HSE06. The band gap in HSE06 is 1.89 eV, and without phonons nothing is absorbed between the two.", "The transition across r²SCAN+U's least direct gap is weak: its Kane energy 2|p|²/m is 0.15 eV, as a mean over polarisations. The first transition at that point whose mean Kane energy is 1 eV or more lies 2.11 eV higher.", "Some polarisation reaches 1 per μm at 2.27 eV, and at 2.60 eV all of them do, a spread of 0.33 eV. The first polarisation lies at 47° from a and the last at 13° from c, 73° apart.", "Up to 9 eV, the mean ε₂, smoothed by 0.1 eV, has peaks of 5.0 at 3.7 eV, 4.9 at 4.9 eV and 4.6 at 6.9 eV.", "The mean index rises by 0.2240 from 656 to 486 nm, for an Abbe number of 6.8, which doesn't count, since the crystal absorbs at or near those wavelengths.", "Sunlight (AM1.5G) offers 17.2 mA/cm² above the band gap of 1.89 eV, of which a film 500 nm thick on a mirror, with no reflection at its front, absorbs 7.8 by direct transitions. With only the radiative loss of a perfect absorber with that gap, a film's efficiency would be 11.2%. With so indirect a gap a real film also absorbs with a phonon's help, as silicon does, and could be far more efficient.", "Spin–orbit coupling, which is left out, narrows the band gap by an estimated 0.16 eV, and may move the onsets by as much. The absorption at 589 nm could then be much stronger."]}, "run_times": {"this_property": ["HSE06 single point with band energies (22 atoms, 36 k-points, bands at 7 k-points, spin-polarised): 61 s on 16 vCPUs (Intel Xeon).", "PBEsol+U single point (22 atoms, 9 k-points, spin-polarised): 5 s on 4 vCPUs (AMD EPYC).", "HSE06 single point (22 atoms, 36 k-points, spin-polarised): 44 s on 16 vCPUs (Intel Xeon).", "r²SCAN+U single point with independent-particle optics (22 atoms, 147 k-points, 202 bands, k·p interpolation between the k-points, spin-polarised): 98 s on 16 vCPUs (Intel Xeon).", "r²SCAN+U single point with independent-particle optics (22 atoms, 147 k-points, 1 k-point for the optics, 52 empty bands, spin-polarised): 27 s on 16 vCPUs (AMD EPYC).", "Together these used 62 vCPU-minutes."]}}